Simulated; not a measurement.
{"formula": "KCaBiF6", "space_group": "P-6", "property": "spin–orbit splittings at the band edges", "method": {"name": "r²SCAN with spin–orbit coupling", "program": "dft", "known_error": "In our tests on 11 semiconductors with no atom heavier than tellurium, r²SCAN's split-off energies were typically 5% under the measured ones (in Carrier and Wei, arXiv:cond-mat/0403409), while its gaps are usually too narrow, and its spin splittings have had only one test against measurement (Sakano et al., arXiv:1205.3005)."}, "notes": ["The bands, and so the gap, were made self-consistent with spin–orbit coupling, with no atom moved.", "The remaining notes are on the crystal's structure and ground state.", "Without spin–orbit coupling, the gap in r²SCAN of a compound of Pb, Bi or Po can be far wider than the real one, as it is in PbTe and Bi₂Te₃.", "With spin–orbit coupling a gap in r²SCAN is usually too narrow, so it needn't be nearer the real one than the gap without."], "values": {"r²SCAN_gap_without_the_coupling_eV": 6.04, "r²SCAN_gap_with_the_coupling_eV": 4.78, "valence_top_at": "A", "conduction_bottom_at": "K", "valence_spin_splitting_meV": 0, "valence_spin_splitting_coefficient_α_eV_Å": "under 0.05", "conduction_spin_splitting_meV": 180}, "structure": {"cell": {"a": 6.346, "c": 3.562}, "sites": [["K", "1a", 0, 0, 0], ["Ca", "1d", "1/3", "2/3", 0.5], ["Bi", "1e", "2/3", "1/3", 0], ["F", "3j", 0.079, 0.4304, 0], ["F", "3k", 0.3833, 0.2843, 0.5]], "relaxed_in": "r²SCAN", "starting_structure": "a calculated one, made by putting other elements into a structure from the Materials Project or the Crystallography Open Database and relaxing it with the learned potential PET-OMat"}, "ground_state": {"method": "r²SCAN", "program": "dft", "energy_above_hull_meV_per_atom": 17, "magnetic_order": "none"}, "notes_on_the_results": {"notes": ["Without the coupling, the conduction edge at M has three levels within 2.38 eV. With it, the second pair of levels there lies 1.92 eV higher than the first, and the third 3.66 eV higher. The closest fit to one threefold level has a split-off energy of 2.29 eV. That doesn't count as a value, since levels so far apart may be unrelated, and fit by chance.", "Without the coupling, the valence edge isn't a threefold level that lies clear of the other bands, so it gets no split-off energy.", "Spins at the valence edge: the band's two branches lie within 1 meV of each other. Near A they have no splitting that is linear in k, or one with a coefficient under 0.05 eV Å.", "Spins at the conduction edge: the band's two branches lie 176 meV apart, with their spins along [0 0 1]. The edge is a valley away from the k-points at which time reversal makes them meet, so it has no linear coefficient. Of such points the band comes nearest to the edge at M, 95 meV higher, near which its branches part by 2αk, with α of 0.42 eV Å along [0 1 0], 0.11 along [0 0 1], and next to nothing at right angles to both."]}, "run_times": {"this_property": ["r²SCAN+SOC single point with band energies (9 atoms, 112 k-points, with a search for the band edges over many further k-points): 13 s on 16 vCPUs (AMD EPYC)."]}}